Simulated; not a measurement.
{"formula": "MoS2", "space_group": "P6_3/mmc", "property": "point defect", "of": {"defect": "Si on Mo's site"}, "method": {"name": "r²SCAN+rVV10 supercell at one k-point, searched from several starting structures in PBEsol, corrected for its size, and set against HSE06's band edges, with the energies of the states that are stable or nearly so from a larger supercell of 114 atoms", "program": "VASP 6.6.1, with our DFT code for the band edges and the permittivity, and pydefect 0.10.1 for the correction", "known_error": "This sort of defect wasn't checked systematically, but donors' levels deeper than 0.1 eV were 0.4 eV from measured ones on average, and anion vacancies' 0.6 eV; formation energies were 0.5 eV off for Schottky and Frenkel pairs, nearly all in halides, and a like calculation of neutral oxygen vacancies was 0.8 eV off; those tests had no larger supercell."}, "notes": ["Charges from +2 to −2 were calculated, in a supercell of 54 atoms whose images lie 9.5 Å apart. There, at one mean-value k-point, away from Γ, VASP relaxed 25 defect structures with PBEsol, and then, with r²SCAN+rVV10, the best at each charge that the defect held. A relaxation stops, often at its first step in the second functional, once it is predicted to gain under 4 meV more in the first or 8 meV in the second, and that gain is counted. One that runs out of steps may have up to 50 meV left. The size correction (after Kumagai and Oba) uses a static permittivity of 5.8 to 14.8 by axis."], "caution": "Some of these results are doubtful; see the notes after them.", "values": {"host_band_gap_eV": 1.47, "stable_charges": [0, -1, -2], "transition_levels": [{"charges": "0/-1", "above_valence_band_eV": 0.43, "below_conduction_band_eV": 1.04}, {"charges": "-1/-2", "above_valence_band_eV": 0.81, "below_conduction_band_eV": 0.66}], "formation_energy_with_fermi_level_at_valence_band_top_eV": {"+1": 3.86, "0": 3.56, "-1": 4.0, "-2": 4.81}, "formation_energy_with_fermi_level_in_mid_gap_eV": 3.26, "growth_for_these_energies": {"favours_the_defect": "most", "chemical_potentials_from_elements_at_0_K_eV": {"Si": -2.26, "Mo": -2.97}, "in_equilibrium_with": ["solid SiS₂ from the Materials Project"]}, "unpaired_electrons": {"0": null, "-1": 1, "-2": 0}, "capture_of_a_carrier": {"charge_before": -2, "captures": "hole", "zero_phonon_line_eV": 0.81, "relaxation_energy_eV": 0.03, "mean_phonon_energy_meV": null, "huang_rhys_factor": null, "classical_barrier_to_nonradiative_capture_eV": null, "emission_peak_if_radiative_eV": 0.78, "emission_width_at_300_K_eV": 0.1}}, "structure": {"cell": {"a": 3.173, "c": 12.435}, "sites": [["Mo", "2c", "1/3", "2/3", 0.25], ["S", "4f", "1/3", "2/3", 0.6249]], "relaxed_in": "r²SCAN+rVV10", "starting_structure": "a measured one from the Crystallography Open Database"}, "ground_state": {"method": "r²SCAN+rVV10", "program": "our DFT code", "energy_above_hull_meV_per_atom": 0, "magnetic_order": "none"}, "notes_on_the_results": {"notes": ["Aligned by the mean electrostatic potential, HSE06's valence-band top lies 0.28 eV below r²SCAN+rVV10's, and its conduction-band bottom 0.18 eV above r²SCAN+rVV10's, whose gap is 1.02 eV with the supercell's settings. Unless it is said below, a deep level stays put while those edges move, so its depth changes by that edge's shift.", "With r²SCAN+rVV10, VASP also relaxed the states that are stable or nearly so in a larger supercell, of 114 atoms whose images lie 13.8 Å apart, and corrected them likewise. That changed their energies by +0.02 eV at +1, +0.02 eV at 0, +0.01 eV at −1 and −0.17 eV at −2. The results include those changes, while the structures, the relaxation that follows a capture and any other state's energy are the first cell's. Counting from the valence-band top, the first cell alone gave (0/−1) at 0.45 eV; (−1/−2) at 0.99 eV. A still larger cell might move (−1/−2) by up to as much again, either way.", "No positive state was found to be stable in the gap (though the crossing (+1/0) lies only 0.30 eV inside the valence band).", "At a charge of 0, with two unpaired electrons and 81% of the atoms' spin on four Mo, it has 5 S at 2.22 to 2.28 Å, where Mo had 6 S at 2.40 Å (of which 1 S is now 3.18 Å away), and lies 0.5 Å off the site. At a charge of −1, with one unpaired electron and 79% of the atoms' spin on four Mo, it has 6 S at 2.33 Å, where Mo had 6 S at 2.40 Å. At a charge of −2, it has 6 S at 2.32 Å, where Mo had 6 S at 2.40 Å.", "At a charge of +2 it or the atoms near it can rearrange, but the best such structure that was found misses being stable by 0.76 eV where it comes nearest: it has 5 S at 2.19 to 2.32 Å, where Mo had 6 S at 2.40 Å (of which 1 S is now 3.26 Å away), and lies 0.5 Å off the site.", "At a charge of −2 the defect can capture a hole from the valence-band top, which frees 0.81 eV. The atoms then move, by 0.6 amu^½ Å in mass-weighted distance, and give 0.03 eV to phonons, so the emission peaks at 0.78 eV. They relax too little within the cell for the phonons' energy to be told from noise, but by a classical estimate the band is 0.10 eV wide at half its height at 300 K. As it came, that energy is 30 meV, for a Huang–Rhys factor of 1.1, which is only for information. The two states' parabolas cross 4.7 eV up, which is the classical barrier to capture without light. Any error in HSE06's gap passes into these energies. With so little relaxation the barrier can't be told from noise either. In our tests in GaN, this method's emission peaks were 0.15 to 0.9 eV too low.", "The spin isn't settled, since in the first supercell, with no unpaired electrons the charge of 0 lies only about 0.05 eV higher than with two.", "These numbers aren't settled, and are only for information. With the Fermi level at the valence-band top, the formation energy came out at 4.32 eV at a charge of +2.", "At a charge of +1, where it isn't stable, the last carriers may be the band's own, which only so small a cell holds near the defect. Each charge's spin was chosen at a k-point that splits degenerate levels, and in PBEsol unless another came close there, so a higher one may be the true one. An electron that might trap itself beside it wasn't sought. Only the nearest neighbours are listed, so longer bonds may be left out.", "The functionals r²SCAN+rVV10 and HSE06 agree that this defect can turn negative (an acceptor level), and that it is stable at a charge of 0, −1 and −2. A level counts here however deep it is, and needn't dope the crystal. Of the levels that can be compared, (0/−1) differs most: r²SCAN+rVV10 and HSE06 put it 29% and 23% of the way up their gaps, and differ by 6% of the gap. These results aren't independent: the hybrid starts from r²SCAN+rVV10's structures and spins and tries no other charge, and r²SCAN+rVV10 takes HSE06's band edges. The defect wasn't calculated in DD-RSH-CAM.", "Across a series of dopants on Mo's site in this crystal, r²SCAN+rVV10, HSE06 and DD-RSH-CAM agree on the trend of the levels that all three give as values. Among 20 dopants, 224 pairs of those levels have the same charges and lie at least 5% of the gap apart in some functional, and all three put 224 of these pairs in the same order. That leaves out any level that one of them doesn't settle, on which they may agree less. On whether a dopant can turn positive, negative, both or neither anywhere in the gap, they agree for 19 of the 20 whose stable charges all three give.", "The remaining notes are on the crystal's structure and ground state.", "At its size, the gap in r²SCAN+rVV10 is typically 20 to 40% too narrow, by our tests, and can be under half the real one."]}, "run_times": {"this_property": ["Our DFT code, r²SCAN single point, 2 runs (6 atoms): 4 s (98 k-points) and 9 s (432 k-points) on 4 vCPUs (Intel Xeon).", "Our DFT code, r²SCAN single point with band energies, 4 runs (6 atoms): from 7 s (98 k-points, bands at 8 k-points) to 11 s (98 k-points, bands at 79 k-points) on 4 vCPUs (Intel Xeon), summing to 34 s.", "Our DFT code, HSE06 single point with band energies (6 atoms, 243 k-points, bands at 4 k-points): 47 s on 16 vCPUs (Intel Xeon).", "Our DFT code, r²SCAN DFPT Γ-point phonons, permittivity and Born charges with their ground state (6 atoms, 243 k-points, further k-points of its own for the field's response): 12 s on 16 vCPUs (Intel Xeon).", "pydefect, finite-size charge corrections, 31 runs: 2 to 3 s each on 4 vCPUs (AMD EPYC), summing to 79 s.", "Its runs, timed or not, include those on the perfect crystal, and any on an element, but not those behind its hull of competing phases."]}}